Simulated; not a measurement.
{"formula": "ZrI4", "space_group": "C2/c", "property": "spin–orbit splittings at the band edges", "method": {"name": "r²SCAN with spin–orbit coupling", "program": "dft", "known_error": "In our tests on 11 semiconductors with no atom heavier than tellurium, r²SCAN's split-off energies were typically 5% under the measured ones (in Carrier and Wei, arXiv:cond-mat/0403409), while its gaps are usually too narrow, and its spin splittings have had only one test against measurement (Sakano et al., arXiv:1205.3005)."}, "notes": ["The bands, and so the gap, were made self-consistent with spin–orbit coupling, with no atom moved.", "The crystal has an inversion, which with time reversal keeps every level twofold, so no band's spins are split.", "The remaining notes are on the crystal's structure and ground state.", "The gap of a halide in r²SCAN+rVV10 is typically 25 to 35% too narrow, by our tests.", "With spin–orbit coupling a gap in r²SCAN+rVV10 is usually too narrow, so it needn't be nearer the real one than the gap without."], "caution": "The crystal's structure or ground state is in some doubt; see the notes after the results.", "structure": {"cell": {"a": 11.826, "b": 11.837, "c": 12.982, "beta": 116.33}, "sites": [["Zr", "8f", 0.078, 0.1398, 0.1247], ["I", "8f", 0.0537, 0.3681, 0.1159], ["I", "8f", 0.0639, 0.117, 0.6207], ["I", "8f", 0.1754, 0.1172, 0.3705], ["I", "8f", 0.1882, 0.3756, 0.8652]], "relaxed_in": "r²SCAN+rVV10", "starting_structure": "a calculated one from the Materials Cloud three-dimensional crystals database, as copied in the data set Massive Atomic Diversity"}, "values": {"r²SCAN_gap_without_the_coupling_eV": 2.04, "r²SCAN_gap_with_the_coupling_eV": 1.77, "valence_top_at": "Γ", "conduction_bottom_at": "Γ", "valence_spin_splitting_meV": 0, "valence_spin_splitting_coefficient_α_eV_Å": 0, "conduction_spin_splitting_meV": 0, "conduction_spin_splitting_coefficient_α_eV_Å": 0}, "ground_state": {"method": "r²SCAN+rVV10", "program": "dft", "energy_above_hull_meV_per_atom": 0, "magnetic_order": "none"}, "notes_on_the_results": {"notes": ["Without the coupling, neither edge is a threefold level that lies clear of the other bands, so no split-off energy is given.", "The remaining notes are on the crystal's structure and ground state.", "The ground state's band edges weren't searched for again with spin–orbit coupling, so its gap with that may be too wide."]}, "run_times": {"this_property": ["r²SCAN single point (20 atoms, 12 k-points): 17 s on 4 vCPUs (AMD EPYC).", "r²SCAN single point (20 atoms, 75 k-points): 20 s on 16 vCPUs (AMD EPYC).", "r²SCAN single point with band energies (20 atoms, 12 k-points, bands at 42 k-points): 44 s on 16 vCPUs (Intel Xeon).", "r²SCAN single point with band energies (20 atoms, 12 k-points, bands at 5 k-points): 35 s on 4 vCPUs (AMD EPYC).", "r²SCAN+SOC single point with band energies (20 atoms, 12 k-points, with a search for the band edges over many further k-points): 46 s on 16 vCPUs (AMD EPYC).", "Together these used 33 vCPU-minutes."]}}